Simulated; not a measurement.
{"formula": "BaHfF6", "space_group": "Cmme", "property": "vacancy", "of": {"defect": "F vacancy", "site": ["F", "8m", 0, 0.0656, 0.1571], "charge": 0}, "method": {"name": "r²SCAN supercell, relaxed in a fixed cell", "program": "dft", "known_error": "In 25 pure metals the vacancy's energy was 0.3 eV from the measured one on average and up to 1.1 eV off, and five vacancies other than O's in compounds with a gap were 0.2 to 1.1 eV too low; no alloy or metallic compound was checked, and of magnetic compounds only two oxides, whose O vacancies were 0.3 and 0.9 eV too high."}, "notes": ["It is in a supercell of 96 atoms that repeats every 10.9 Å.", "In the compound the chemical potential of F is at most its element's, and wherever it is lower, the vacancy costs less by as much.", "Only the neutral defect was calculated, though in a crystal with a gap a charged one may cost less.", "An element's sites are numbered in the order in which the structure lists them.", "The values leave out spin–orbit coupling.", "The remaining notes are on the crystal's structure and ground state.", "The gap of a halide in r²SCAN is typically 25 to 35% too narrow, by our tests.", "With spin–orbit coupling a gap in r²SCAN is usually too narrow, so it needn't be nearer the real one than the gap without."], "structure": {"cell": {"a": 7.578, "b": 11.487, "c": 5.459}, "sites": [["Ba", "4g", 0, 0.25, 0.4375], ["Hf", "4a", 0.25, 0, 0], ["F", "8m", 0, 0.0656, 0.1571], ["F", "16o", 0.1922, 0.1259, 0.7525]], "relaxed_in": "r²SCAN", "starting_structure": "a calculated one from the Materials Project"}, "values": {"formation_energy_with_its_atom_put_in_its_element_eV": 6.37, "the_same_with_no_atom_moved_eV": 6.51, "element_as": "F₂ molecules", "change_of_net_moment_muB": 1.0}, "ground_state": {"method": "r²SCAN", "program": "dft", "energy_above_hull_meV_per_atom": 9, "magnetic_order": "none"}, "notes_on_the_results": {"notes": ["Of the sites that DFT relaxed, the cheapest is F1.", "Relaxing moves the nearest atoms: 2 Hf by 0.02 Å outwards; 3 F by 0.11 Å inwards on average; 1 Ba by 0.11 Å inwards.", "The crystal's gap in r²SCAN is 8.05 eV, and the vacancy leaves 1.0 electrons in it, about 5.8 eV above the valence band, and 1.0 empty states in it, about 7.2 eV above the valence band.", "A learned potential (PET-OMat) gave DFT its first guesses. It also pushed the atoms around this vacancy to look for other minima, and the lowest that it reached in that way led DFT to the same energy as another starting structure. DFT also started from the undistorted crystal, and that gave the form that counts. Also relaxed: F2 from the undistorted crystal, 0.35 eV higher (its largest move is F's 0.12 Å and its highest filled level lies about 5.8 eV above the valence band); F1 from its first guess, 0.71 eV higher (its largest move is F's 1.15 Å and its highest filled level lies about 7.5 eV above the valence band).", "The remaining notes are on the crystal's structure and ground state.", "The crystal lies 9 meV per atom above another structure of this formula, one built by analogy with a form of BaZrF₆, in space group P2_1/c."]}, "run_times": {"this_property": ["The learned potential PET-OMat, relaxations of a supercell with a vacancy (95 atoms, 2 defect positions): 3.4 min on 16 vCPUs (AMD EPYC).", "r²SCAN relaxation in a fixed cell, 11 runs (6 k-points): from 41 s (95 atoms, 6 steps) to 2.8 min (95 atoms, spin-polarised, 5 steps) on 16 vCPUs, summing to 19 min.", "r²SCAN single point, 16 runs: from 59 s to 1.9 min (both of those: 95 atoms, 6 k-points, spin-polarised) on 16 vCPUs (Intel Xeon), summing to 23 min.", "r²SCAN single point, 2 runs (16 atoms): 10 s (36 k-points) and 15 s (96 k-points) on 4 vCPUs (Intel Xeon).", "Together these used 12 vCPU-hours.", "Its runs, timed or not, include those on the perfect crystal, but not any shared ones behind its element's energy."]}}